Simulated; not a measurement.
{"formula": "Ga2Al4O9", "space_group": "P-3c1", "property": "dielectric response", "method": {"name": "r²SCAN perturbation theory, at 0 K", "program": "dft", "known_error": "In our tests against measurements, in r²SCAN, electronic permittivities of main-group and closed-shell compounds were typically 4% too high (65 crystals), and static ones under 20 were 4% off (85, mostly measured at room temperature)."}, "notes": ["The indices and the reflectance, at normal incidence, hold well below the gap and above the vibrations, and the polarisability is by Clausius and Mossotti's relation. A single permittivity is a mean over directions, and the single index and the reflectance follow from the mean electronic permittivity. The principal indices are listed lowest first, and the birefringence is their spread.", "Tensors have x along a and y in the plane of a and b, and a Born tensor is that of the atom at its site's listed position, with a row for each direction of the field. An element's sites are numbered in the structure's order.", "The listed frequencies are harmonic, at Γ and transverse, with each degenerate set given once. Stability away from Γ wasn't calculated.", "The remaining notes are on the crystal's structure and ground state.", "The gap in r²SCAN is typically 20 to 30% too narrow, by our tests."], "values": {"static_permittivity": 11.3, "electronic_permittivity": 3.35, "ionic_permittivity": 7.93, "refractive_index": 1.83, "principal_refractive_indices": [1.819, 1.835, 1.835], "birefringence": 0.016, "reflectance_below_the_gap": 0.086, "electronic_polarisability_Å3_per_formula_unit": 14.0, "static_permittivity_tensor": [[10.2, 0, 0], [0, 10.2, 0], [0, 0, 13.4]], "electronic_permittivity_tensor": [[3.37, 0, 0], [0, 3.37, 0], [0, 0, 3.31]], "born_charges_e": [{"site": "Ga", "mean": 3.15, "tensor": [[3.17, 0.03, 0], [-0.03, 3.17, 0], [0, 0, 3.13]]}, {"site": "Al1", "mean": 3.06, "tensor": [[3.02, -0.01, 0], [0.01, 3.02, 0], [0, 0, 3.15]]}, {"site": "Al2", "mean": 3.0, "tensor": [[3.07, -0.08, 0], [0.08, 3.07, 0], [0, 0, 2.87]]}, {"site": "O1", "mean": -2.03, "tensor": [[-2.2, 0, 0], [0, -1.91, 0.27], [0, 0.39, -1.99]]}, {"site": "O2", "mean": -2.06, "tensor": [[-1.99, -0.04, 0.25], [-0.06, -2.13, -0.19], [0.35, -0.22, -2.06]]}], "infrared_active_frequencies_cm-1": [118, 200, 266, 297, 334, 369, 390, 402, 431, 445, 461, 494, 530, 545, 547, 573, 613, 644, 670, 696, 785], "permittivity_that_each_adds": [0.0, 0.61, 0.1, 0.03, 1.21, 2.2, 0.14, 0.0, 0.69, 0.07, 0.16, 0.0, 0.17, 0.04, 1.92, 0.45, 0.14, 0.0, 0.0, 0.0, 0.0], "other_optical_frequencies_cm-1": [127, 181, 198, 234, 247, 263, 273, 327, 337, 356, 360, 368, 403, 419, 441, 442, 474, 493, 501, 517, 520, 522, 532, 533, 538, 605, 616, 643, 647, 651, 678, 712, 729, 738, 755, 794, 819], "highest_polar_longitudinal_frequency_cm-1": 844}, "structure": {"cell": {"a": 4.835, "c": 13.152}, "sites": [["Ga", "4c", 0, 0, 0.1448], ["Al", "4d", "1/3", "2/3", 0.018], ["Al", "4d", "1/3", "2/3", 0.3142], ["O", "6f", 0.3159, 0, 0.25], ["O", "12g", 0.0275, 0.3713, 0.918]], "relaxed_in": "r²SCAN", "starting_structure": "a calculated one from the Alexandria database"}, "ground_state": {"method": "r²SCAN", "program": "dft", "energy_above_hull_meV_per_atom": 14, "magnetic_order": "none"}, "notes_on_the_results": {"notes": ["Of the 7.93 that the ions add to the mean permittivity, 2.20 comes from the vibration at 369 cm⁻¹ (kinetic energy 55% O and 44% Al), 1.92 from that at 547 cm⁻¹ (68% O and 31% Al) and 1.21 from that at 334 cm⁻¹ (46% Ga and 46% O). The lowest vibration that adds 0.1 or more is at 200 cm⁻¹ (60% Ga, 24% Al and 16% O), and adds 0.61. The polar vibrations' mean frequency, weighted by what each adds and taken over inverse squares, is 368 cm⁻¹.", "The lowest optical vibration's kinetic energy is 44% Ga, 31% O and 25% Al, and the highest one's 60% O and 38% Al.", "The structure's symmetry forbids piezoelectricity."]}, "run_times": {"this_property": ["r²SCAN DFPT Γ-point phonons, permittivity and Born charges with their ground state (30 atoms, 50 k-points, 50-point k-mesh for the density and further k-points of its own for the field's response): 38 s on 16 vCPUs (AMD EPYC)."]}}